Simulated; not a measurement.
{"molecule": "IrS2", "what": "The cross section and rate for the ionisation of iridium disulfide by electrons, with its polarisability, in the gas", "formula": "IrS2", "about": "Each species is calculated as one molecule in vacuum, in its lowest form found. Molecules are chosen to fill series, and some have never been made.", "series": ["The ions of MS2, in the gas", "The ions of IrSₙ, in the gas"], "method": {"structure": "The lowest form found of the neutral, a doublet, from starts that the learned potential OrbMol-v2 proposed. It was relaxed in ωB97X-D3(BJ), in PySCF.", "cross_section": "The binary-encounter-Bethe (BEB) model of Kim and Rudd (Phys. Rev. A 50, 3954), a formula with no fitted constant, on the binding and kinetic energies of Hartree–Fock orbitals from PySCF 2.15.1. Those are in def2-TZVP. The level with the largest share (66%) of the orbital that ωB97X-D3(BJ)'s ion lacks is moved to ωB97M-V's vertical ionisation energy, as is any that lies above that, and the others keep Hartree–Fock's energies, which are often too deep. The rates depend strongly on those levels, so they're rougher than the peak. It's the total over all the ions that a collision gives, but leaves out excitation followed by autoionisation. Orbitals of like energies are listed together. Atoms beyond Ne have that basis uncontracted, and SBKJC core potentials, after Huo and Kim (Chem. Phys. Lett. 319, 576). Ionisation from those cores is left out.", "on_G₀W₀'s_levels": "The same sum, on ωB97X-D3(BJ)'s orbitals in that basis, with their binding energies from PySCF's G₀W₀ (density-fitted, by analytic continuation), and with no level moved. Each estimates a band of the photoelectron spectrum, without spin–orbit coupling, though beyond about 20 eV a real band often breaks up into satellites. Levels that DFT puts deeper than 40 eV only keep DFT's energies, and are marked so. A level's make-up is Löwdin's, in the free atoms' orbitals. Each spin has levels of its own, which only roughly stand for the ion's multiplets.", "dipole_and_polarisability": "ωB97M-V without its VV10 term, in PySCF, with all electrons in x2c-TZVPPall and diffuse functions. The polarisability is the electronic part alone, from the dipole in small static fields."}, "checks_against_measurements": ["On 1 measured peak cross section of a transition metal's compound, BEB on Hartree–Fock's levels is off by 0.30 Å² (2.0%), but that is too few to judge. BEB on G₀W₀'s levels is off by 9.7%.", "The rates, and the cross sections away from the peak, aren't checked.", "On 23 measured first photoelectron bands of transition metals' compounds (mostly closed shells), G₀W₀ is off by a mean of 0.25 eV (2.6%) and at most 0.7 eV, which passes the limit of 5% that was set beforehand. Their deeper levels aren't checked.", "On 16 measured polarisabilities (of hydrides, halides, three metallocenes and OsO4), ωB97M-V is off by a mean of 0.31 Å³ (3.6%), which passes the limit of 6% that was set beforehand, as do its trends. It had no case like this one, so this counts as unchecked."], "doubts": ["Some of these results are doubtful; see the notes after them."], "vertical_ionisation_energy_eV": {"ωB97M-V": 9.02, "PBE0-D3(BJ)": 9.01, "r²SCAN-D4": 8.93, "B2GP-PLYP-D3(BJ)": 9.19, "CCSD(T)": 8.89}, "Hartree–Fock_orbitals_[binding_eV,kinetic_eV,electrons]": [[9.7, 34.8, 1], [9.8, 27.9, 1], [10.4, 22.4, 1], [10.5, 35.7, 1, "moved to the ionisation energy"], [10.7, 33.1, 1], [10.8, 26.6, 1], [11.4, 26.2, 1], [11.8, 44.5, 1], [12.1, 21.8, 1], [13.1, 52.4, 1], [14.1, 34.5, 1], [14.3, 45.5, 1], [14.5, 35.6, 2], [15.0, 43.6, 1], [15.1, 33.6, 1], [16.1, 44.2, 1], [24.3, 17.2, 2], [26.4, 15.2, 1], [26.9, 15.2, 1], [66.7, 60.5, 2], [68.5, 60.0, 2], [69.8, 59.8, 2], [115.9, 45.8, 2]], "BEB_cross_section_Å²": {"10 eV": 0.109, "12 eV": 0.859, "15 eV": 2.56, "20 eV": 5.5, "30 eV": 9.09, "50 eV": 11.7, "70 eV": 12.1, "100 eV": 11.5, "200 eV": 8.98, "500 eV": 5.21, "1000 eV": 3.14}, "its_peak": {"eV": 66, "Å²": 12.1}, "BEB_rate_coefficient_for_Maxwellian_electrons_m³_per_s": {"kT = 2 eV": {"value": 4.5e-16, "with_the_methods'_highest_and_lowest_ionisation_energies": [4.3e-16, 4.5e-16]}, "kT = 3 eV": {"value": 3.4e-15, "with_the_methods'_highest_and_lowest_ionisation_energies": [3.3e-15, 3.4e-15]}, "kT = 5 eV": {"value": 2e-14, "with_the_methods'_highest_and_lowest_ionisation_energies": [2e-14, 2e-14]}, "kT = 10 eV": {"value": 9.5e-14, "with_the_methods'_highest_and_lowest_ionisation_energies": [9.4e-14, 9.5e-14]}}, "on_G₀W₀'s_levels": {"G₀W₀_levels_[binding_eV,kinetic_eV,electrons,make-up]": [[8.9, 38.6, 1, "56% S 3p, 42% Ir 5d"], [9.1, 31.5, 1, "57% S 3p, 24% Ir 5d"], [9.2, 36.9, 1, "61% S 3p, 38% Ir 5d"], [9.3, 41.8, 1, "60% Ir 5d, 23% Ir 6s"], [9.6, 42.6, 1, "60% Ir 5d, 23% S 3p"], [10.1, 21.7, 1, "92% S 3p"], [10.7, 20.9, 1, "97% S 3p"], [11.2, 39.5, 2, "62% Ir 5d, 37% S 3p"], [11.6, 28.8, 1, "64% S 3p, 31% Ir 5d"], [12.4, 35.2, 1, "49% S 3p, 41% Ir 5d"], [12.4, 36.2, 2, "56% Ir 5d, 43% S 3p"], [13.2, 38.0, 2, "48% Ir 5d, 44% S 3p"], [13.6, 33.1, 1, "49% S 3p, 38% Ir 5d"], [13.9, 37.8, 1, "52% Ir 5d, 39% S 3p"], [21.5, 16.6, 2, "87% S 3s"], [22.2, 15.3, 2, "80% S 3s"], [60.5, 60.9, 3, "100% Ir 5p", "DFT's"], [61.9, 60.3, 3, "98% Ir 5p", "DFT's"], [104.4, 46.8, 2, "98% Ir 5s", "DFT's"]], "BEB_cross_section_Å²": {"10 eV": 0.288, "12 eV": 1.38, "15 eV": 3.69, "20 eV": 7.02, "30 eV": 11.1, "50 eV": 13.8, "70 eV": 14.1, "100 eV": 13.3, "200 eV": 10.2, "500 eV": 5.88, "1000 eV": 3.53}, "its_peak": {"eV": 64, "Å²": 14.1}, "BEB_rate_coefficient_for_Maxwellian_electrons_m³_per_s": {"kT = 2 eV": 6.8e-16, "kT = 3 eV": 4.8e-15, "kT = 5 eV": 2.7e-14, "kT = 10 eV": 1.2e-13}, "agreement": "Its first level, at 8.93 eV, is 1% below ωB97M-V's vertical ionisation energy without its spin–orbit shift. Its peak is 17% above that on Hartree–Fock's levels, and its rate at kT = 3 eV is 42% above theirs."}, "in_ωB97M-V": {"dipole_moment_D": 0.8, "mean_polarisability_Å³": 13.1}, "atoms_in_ωB97X-D3(BJ)_Å": "Ir 0.000 0.000 0.000; S -1.912 -0.452 0.551; S 1.090 -1.204 -1.238", "notes_on_the_results": {"doubts": ["In ωB97M-V, IrS2 is a mixture of spins (⟨S²⟩ is 1.13, against 0.75 for a pure doublet), and no energy is corrected for that.", "In the reference determinant of B2GP-PLYP-D3(BJ), IrS2⁺ at the neutral's structure is a mixture of spins (⟨S²⟩ is 2.43, against 2.00 for a pure triplet), which makes B2GP-PLYP-D3(BJ) less sure."]}, "run_times": ["ωB97X-D3(BJ) relaxations of a neutral species, with its vibrations, and its single points in four functionals and with spin–orbit coupling, and its ions at that structure, its Hartree–Fock orbitals and its dipole in small fields, in PySCF (3 atoms): 902 s on 4 vCPUs (AMD EPYC).", "ωB97X-D3(BJ) single points of a neutral and its cation, with the neutral's Hartree–Fock orbitals and G0W0 levels, in PySCF (3 atoms): 33 s on 4 vCPUs (AMD EPYC)."]}